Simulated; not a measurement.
{"series": "Exchange of hydroxide, oxide or water for C₆H₅NO₂, to give M(IV) with 1 × picolinate, at a net charge of +2", "what_changes": "the element M", "about": "These values are gathered from the members' own records, and the series may have further members that aren't given here. A pair of members is compared in the methods that have both. The methods disagree on it if two put it in opposite orders, each by more than any stated margin, and it's otherwise too close to tell if one is within that margin. Signs are counted likewise. A percentage is null where the mean size is within the margin. Agreement between methods doesn't show that they're right.", "quantities": [{"quantity": "log₁₀ K of exchange, with 12 outer waters", "methods_and_checks": ["Single points in def2-TZVPD and SMD water, with any CCSD(T) in a local approximation (DLPNO) and near its basis limit, on B3LYP-D4's structures and vibrations of the lowest forms that a learned potential proposed, at 25 °C. Any CCSD(T) has ωB97M-V's outer waters. All methods share their arrangements, which scatter by about 6 kJ/mol a solute, so small differences between members may be chance. We found too few measured constants of this sort to check it. As a rough guide, this is the check of our binding constants. Against 553 binding constants that were measured, or follow from measured constants, ωB97M-V's values with 12 outer waters were 2.5 powers of ten off on average (50% of their mean size), with a mean error of +1.8."], "members": [{"member": "Ti", "note": "[TiO(H₂O)₅]²⁺ + C₆H₅NO₂ ⇌ [TiO(C₆H₅NO₂)(H₂O)₄]²⁺ + H₂O.", "ωB97M-V": 2.0, "PBE0-D3(BJ)": 1.5, "r²SCAN-D4": 2.4}, {"member": "Zr", "note": "[Zr(OH)₂(H₂O)₆]²⁺ + C₆H₅NO₂ ⇌ [Zr(C₆H₄NO₂)(OH)(H₂O)₅]²⁺ + 2 H₂O.", "ωB97M-V": 4.3, "PBE0-D3(BJ)": 5.9, "r²SCAN-D4": 3.7}, {"member": "Hf", "note": "[Hf(OH)₂(H₂O)₆]²⁺ + C₆H₅NO₂ ⇌ [Hf(C₆H₄NO₂)(OH)(H₂O)₅]²⁺ + 2 H₂O.", "ωB97M-V": 6.8, "PBE0-D3(BJ)": 7.7, "r²SCAN-D4": 5.2}], "agreement": {"margin": 0.5, "all methods": {"on_each_member's_sign": {"agree": 3, "disagree": 0}, "on_each_pair's_order": {"agree": 3, "disagree": 0}}, "PBE0-D3(BJ) against ωB97M-V": {"on_each_member's_sign": {"agree": 3, "disagree": 0}, "on_each_pair's_order": {"agree": 3, "disagree": 0}, "mean_difference": 0.667, "mean_absolute_difference_as_percent_of_the_mean_size": 22.9, "mean_absolute_difference_in_changes_between_members_as_percent_of_their_mean_size": 43.8}, "r²SCAN-D4 against ωB97M-V": {"on_each_member's_sign": {"agree": 3, "disagree": 0}, "on_each_pair's_order": {"agree": 3, "disagree": 0}, "mean_difference": -0.6, "mean_absolute_difference_as_percent_of_the_mean_size": 19.8, "mean_absolute_difference_in_changes_between_members_as_percent_of_their_mean_size": 41.7}}}, {"quantity": "log₁₀ K of exchange, with no outer waters", "methods_and_checks": ["Single points in def2-TZVPD and SMD water, with any CCSD(T) in a local approximation (DLPNO) and near its basis limit, on B3LYP-D4's structures and vibrations of the lowest forms that a learned potential proposed, at 25 °C. Each species' form was chosen by ωB97M-V, allowing for outer waters, and so needn't be its lowest without them, or in another method. We found too few measured constants of this sort to check it. As a rough guide, this is the check of our binding constants. Against 553 binding constants that were measured, or follow from measured constants, ωB97M-V's values with no outer waters were 9.3 powers of ten off on average (185% of their mean size), with a mean error of +9.3."], "members": [{"member": "Ti", "note": "[TiO(H₂O)₅]²⁺ + C₆H₅NO₂ ⇌ [TiO(C₆H₅NO₂)(H₂O)₄]²⁺ + H₂O.", "ωB97M-V": 3.9, "PBE0-D3(BJ)": 4.7, "r²SCAN-D4": 4.9, "LC-ωPBE-D3(BJ)": 4.1}, {"member": "Zr", "note": "[Zr(OH)₂(H₂O)₆]²⁺ + C₆H₅NO₂ ⇌ [Zr(C₆H₄NO₂)(OH)(H₂O)₅]²⁺ + 2 H₂O.", "ωB97M-V": 5.8, "PBE0-D3(BJ)": 6.0, "r²SCAN-D4": 4.3, "LC-ωPBE-D3(BJ)": 6.6}, {"member": "Hf", "note": "[Hf(OH)₂(H₂O)₆]²⁺ + C₆H₅NO₂ ⇌ [Hf(C₆H₄NO₂)(OH)(H₂O)₅]²⁺ + 2 H₂O.", "ωB97M-V": 7.5, "PBE0-D3(BJ)": 7.5, "r²SCAN-D4": 5.8, "LC-ωPBE-D3(BJ)": 8.1}], "agreement": {"margin": 0.5, "all methods": {"on_each_member's_sign": {"agree": 3, "disagree": 0}, "on_each_pair's_order": {"agree": 2, "disagree": 1}}, "PBE0-D3(BJ) against ωB97M-V": {"on_each_member's_sign": {"agree": 3, "disagree": 0}, "on_each_pair's_order": {"agree": 3, "disagree": 0}, "mean_difference": 0.333, "mean_absolute_difference_as_percent_of_the_mean_size": 5.8, "mean_absolute_difference_in_changes_between_members_as_percent_of_their_mean_size": 22.2}, "r²SCAN-D4 against ωB97M-V": {"on_each_member's_sign": {"agree": 3, "disagree": 0}, "on_each_pair's_order": {"agree": 2, "disagree": 1}, "mean_difference": -0.733, "mean_absolute_difference_as_percent_of_the_mean_size": 24.4, "mean_absolute_difference_in_changes_between_members_as_percent_of_their_mean_size": 75.0}, "LC-ωPBE-D3(BJ) against ωB97M-V": {"on_each_member's_sign": {"agree": 3, "disagree": 0}, "on_each_pair's_order": {"agree": 3, "disagree": 0}, "mean_difference": 0.533, "mean_absolute_difference_as_percent_of_the_mean_size": 9.3, "mean_absolute_difference_in_changes_between_members_as_percent_of_their_mean_size": 16.7}}}, {"quantity": "the product's shortest bond from the centre to that ligand, in Å", "methods_and_checks": ["B3LYP-D4 in C-PCM water, with no outer waters. Each species' form was chosen by ωB97M-V, allowing for outer waters, and so needn't be its lowest without them, or in another method."], "members": [{"member": "Ti", "note": "In [TiO(C₆H₅NO₂)(H₂O)₄]²⁺.", "B3LYP-D4": 1.992}, {"member": "Zr", "note": "In [Zr(C₆H₄NO₂)(OH)(H₂O)₅]²⁺.", "B3LYP-D4": 2.111}, {"member": "Hf", "note": "In [Hf(C₆H₄NO₂)(OH)(H₂O)₅]²⁺.", "B3LYP-D4": 2.114}]}]}